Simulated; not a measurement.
{"formula": "YScO2Te", "space_group": "P2_1/m", "property": "electric field gradients and quadrupole couplings", "method": {"name": "r²SCAN", "program": "dft", "known_error": "In our tests on 74 crystals, 83 quadrupole couplings of various elements lay typically 10% from the measured ones, and within 25% four times in five, though small ones can be far off."}, "notes": ["The gradients are for atoms at rest. Vzz is the tensor's principal value of largest size. A coupling is the size of eQVzz/h, for the isotope's tabulated quadrupole moment Q (Stone, IAEA, INDC(NDS)-0833, 2021). A site's number counts its element's sites in the structure's order.", "Spin–orbit coupling is left out, which can move the gradients at and beside Te. In our tests it moved some heavy elements' by next to nothing, and Bi's in Bi₂Se₃ by over half.", "The remaining notes are on the crystal's structure and ground state.", "The gap in r²SCAN is typically 20 to 30% too narrow, by our tests."], "values": {"sites": {"Y": {"Vzz_1e21_V_per_m2": 4.78, "asymmetry": 0.72}, "Sc": {"Vzz_1e21_V_per_m2": 3.99, "asymmetry": 0.75, "Vzz_axis": "at 70° to its shortest bond (to O)", "isotope": "45Sc", "quadrupole_coupling_size_MHz": 21.2, "highest_NQR_line_MHz": 4.28}, "O1": {"Vzz_1e21_V_per_m2": 1.12, "asymmetry": 0.43, "isotope": "17O", "quadrupole_coupling_size_MHz": 0.693, "highest_NQR_line_MHz": 0.201}, "O2": {"Vzz_1e21_V_per_m2": -1.14, "asymmetry": 0.33, "isotope": "17O", "quadrupole_coupling_size_MHz": 0.705, "highest_NQR_line_MHz": 0.207}, "Te": {"Vzz_1e21_V_per_m2": -4.95, "asymmetry": 0.47}}}, "structure": {"cell": {"a": 6.634, "b": 3.987, "c": 7.454, "beta": 108.28}, "sites": [["Y", "2e", 0.177, 0.25, 0.4276], ["Sc", "2e", 0.1423, 0.25, 0.9147], ["O", "2e", 0.982, 0.25, 0.6309], ["O", "2e", 0.9812, 0.25, 0.1092], ["Te", "2e", 0.5409, 0.25, 0.2455]], "relaxed_in": "r²SCAN", "starting_structure": "a calculated one from the Alexandria database"}, "ground_state": {"method": "r²SCAN", "program": "dft", "energy_above_hull_meV_per_atom": 4, "magnetic_order": "none"}, "run_times": {"this_property": ["r²SCAN single point with electric field gradients (10 atoms, 210 k-points): 14 s on 4 vCPUs (AMD EPYC)."]}}